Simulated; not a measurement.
{"formula": "ZnSb2O6", "space_group": "P4_2/mnm", "property": "point defect", "of": {"defect": "interstitial O"}, "method": {"name": "r²SCAN supercell at one k-point, searched from several starting structures in PBEsol, relaxed in VASP, given its energies by single points in our DFT code, corrected for its size, and set against HSE06's band edges", "program": "VASP 6.6.1 for the supercells' structures, with our DFT code for their energies, our DFT code for the band edges and the permittivity, and pydefect 0.10.1 for the correction", "known_error": "This sort of defect wasn't checked systematically, but donors' levels deeper than 0.1 eV were 0.4 eV from measured ones on average, and anion vacancies' 0.6 eV; formation energies were 0.5 eV off for Schottky and Frenkel pairs, nearly all in halides, and a like calculation of neutral oxygen vacancies was 0.8 eV off. All those tests but the oxygen vacancies' had VASP's energies for the supercells, and not our DFT code's. The cells weren't relaxed again in our DFT code, which would usually change the energies only slightly. A capture's relaxation and emission peak are more sensitive to that."}, "notes": ["Charges from +2 to −2 were calculated, in a supercell of 90 atoms whose images lie 10.4 Å apart. There, at one mean-value k-point, away from Γ, VASP relaxed 16 defect structures with PBEsol, and then, with r²SCAN, the best at each charge that the defect held. A relaxation stops, often at its first step in the second functional, once it is predicted to gain under 4 meV more in the first or 8 meV in the second, and that gain is counted. One that runs out of steps may have up to 50 meV left. The size correction (after Kumagai and Oba) uses a static permittivity of 10.0 to 12.6 by axis.", "O₂ is taken as no richer than at 1000 K and 1 bar, and all else is at 0 K.", "The remaining notes are on the crystal's structure and ground state.", "The gap of an oxide of Zn, Cd, In or tetravalent Sn in r²SCAN is often half the real one."], "caution": "Some of these results are doubtful; see the notes after them.", "structure": {"cell": {"a": 4.682, "c": 9.294}, "sites": [["Zn", "2a", 0, 0, 0], ["Sb", "4e", 0, 0, 0.3322], ["O", "4f", 0.3111, 0.3111, 0], ["O", "8j", 0.3007, 0.3007, 0.3267]], "relaxed_in": "r²SCAN", "starting_structure": "a measured one from the Crystallography Open Database"}, "values": {"host_band_gap_eV": 2.77, "stable_charges": [2, 1, 0], "transition_levels": [{"charges": "+2/+1", "above_valence_band_eV": 0.65, "below_conduction_band_eV": 2.12}, {"charges": "+1/0", "above_valence_band_eV": 0.68, "below_conduction_band_eV": 2.08}], "formation_energy_with_fermi_level_at_valence_band_top_eV": {"+2": 2.34, "+1": 2.99, "0": 3.67}, "formation_energy_with_fermi_level_in_mid_gap_eV": 3.67, "growth_for_these_energies": {"favours_the_defect": "most", "chemical_potentials_from_elements_at_0_K_eV": {"O": -1.1}, "in_equilibrium_with": ["O₂ gas at 1000 K and 1 bar"]}, "opposite_growth": {"chemical_potentials_from_elements_at_0_K_eV": {"O": -2.04}, "in_equilibrium_with": ["solid ZnSb₂O₄ from the Materials Project"], "adds_to_formation_energy_eV": 0.94}, "unpaired_electrons": {"+2": 0, "+1": 1, "0": 0}, "capture_of_a_carrier": {"charge_before": 1, "captures": "electron", "zero_phonon_line_eV": 2.08, "relaxation_energy_eV": 1.98, "mean_phonon_energy_meV": 38, "huang_rhys_factor": 52.2, "classical_barrier_to_nonradiative_capture_eV": 0.0, "emission_peak_if_radiative_eV": null, "emission_width_at_300_K_eV": null}}, "ground_state": {"method": "r²SCAN", "program": "our DFT code", "energy_above_hull_meV_per_atom": 0, "magnetic_order": "none"}, "notes_on_the_results": {"notes": ["Aligned by the mean electrostatic potential, HSE06's valence-band top lies 0.93 eV below r²SCAN's, and its conduction-band bottom 0.28 eV above r²SCAN's, whose gap is 1.56 eV with the supercell's settings. These values leave out spin–orbit coupling, which hardly changes the ground state's gap. Unless it is said below, a deep level stays put while those edges move, so its depth changes by that edge's shift.", "The formation energies and levels are from single points in our DFT code with r²SCAN, at the same k-point, on the structures that VASP relaxed: the perfect cell's and the defect's at charges of +2, +1, 0, −1 and −2. The elements' energies are our DFT code's too, as the chemical potentials are. The structures, the spins, the orbitals that decide which states count and the relaxation that follows a capture are VASP's. So are r²SCAN's own gap and band edges above.", "At a charge of 0, it has 1 O at 1.49 Å, and one O atom has moved 0.8 Å away from it. At a charge of +1, with one unpaired electron and 54% of the atoms' spin on one O, it has 1 O at 1.40 Å. At a charge of +2, it has 2 O at 1.47 to 1.51 Å.", "From its element at 0 K, whatever else that would form, it costs 1.10 eV less.", "At a charge of +1 the defect can capture an electron from the conduction-band bottom, which frees 2.08 eV. The atoms then move, by 4.9 amu^½ Å in mass-weighted distance, and give 1.98 eV to phonons, so the emission peaks at 0.10 eV. Of that relaxation, 0.28 eV is the correction for the cell's size, mostly for the ions' polarisation beyond it. The motion and its forces are only those within the cell. By the forces that set off that motion, the phonons' mean energy is 38 meV, and so the Huang–Rhys factor is 52. That makes the band 0.65 eV wide at half its height in the cold, and 0.82 eV at 300 K. The two states' parabolas cross 0.00 eV up, which is the classical barrier to capture without light. Any error in HSE06's gap passes into these energies. Stiff modes rule the phonons' mean energy, so the Huang–Rhys factor is a lower bound. By these energies so much of what the capture frees goes to phonons that it would hardly give light, so its peak and width are only for information. In our tests in GaN, this method's emission peaks were 0.15 to 0.9 eV too low.", "With the Fermi level at the valence-band top, the formation energy is 7.46 eV at a charge of −1 and 11.49 eV at −2. By these runs those charges are never stable, and in a larger cell the defect may not keep them.", "The level (+2/+1) lies inside r²SCAN's own valence band, and would leave the gap if it moved with that edge to HSE06's. The level (+1/0) lies inside r²SCAN's own valence band, and would leave the gap if it moved with that edge to HSE06's. The charge +1 is stable by only 0.02 eV, which is within this method's error, so it may not be stable at all. Each charge's spin was chosen at a k-point that splits degenerate levels, and in PBEsol unless another came close there, so a higher one may be the true one. Only its likeliest places were calculated, so a lower one may have been missed. Only the nearest neighbours are listed, so longer bonds may be left out. HSE06 often makes so wide a gap too narrow, by a few tenths of an eV or, in the widest, by over 2 eV, so levels may lie further from one edge or both than is given, and one just inside the true gap may be missed. The edges' error also passes into the formation energies of charged states, and of those with a shallow or localised carrier."]}, "run_times": {"this_property": ["Our DFT code, r²SCAN single point (18 atoms, 75 k-points): 7 s on 4 vCPUs (Intel Xeon 6975P-C).", "Our DFT code, HSE06 single point with band energies (18 atoms, 75 k-points, bands at 2 k-points): 68 s on 16 vCPUs (AMD EPYC).", "Our DFT code, r²SCAN single point with band energies (18 atoms, 108 k-points, bands at 4 k-points): 11 s on 4 vCPUs (Intel Xeon Platinum 8488C).", "Our DFT code, r²SCAN DFPT Γ-point phonons, permittivity and Born charges with their ground state (18 atoms, 64 k-points, further k-points of its own for the field's response): 2.4 min on 4 vCPUs (AMD EPYC).", "pydefect, finite-size charge corrections, 16 runs: 2 to 3 s each on 4 vCPUs, summing to 35 s.", "Our DFT code, r²SCAN single point, 6 runs (1 k-point): from 7 s (90 atoms) to 2.1 min (91 atoms, spin-polarised, charged cell) on 4 vCPUs (Intel Xeon), summing to 7.4 min.", "Its runs, timed or not, include those on the perfect crystal, and any on an element, but not those behind its hull of competing phases."]}}